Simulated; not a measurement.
{"formula": "Ho2CF2", "space_group": "P-3m1", "property": "band gap", "method": {"name": "HSE06, without phonons or spin–orbit coupling", "program": "our DFT code", "known_error": "In our tests on six semiconductors with 4f electrons in the core, HSE06's gap was narrower than the measured one, mostly an edge of absorption, by 0.35 eV on average and by up to 0.6."}, "notes": ["Real 4f levels can lie within the gap, and absorb light below it.", "The remaining notes are on the crystal's structure and ground state.", "Ho is calculated as trivalent, with its 4f electrons held in the core, so their moment and levels are left out. Its PAW file is pslibrary's, regenerated with an added f projector that was set by agreement with VASP."], "structure": {"cell": {"a": 3.633, "c": 6.25}, "sites": [["Ho", "2d", "1/3", "2/3", 0.2144], ["C", "1a", 0, 0, 0], ["F", "2d", "1/3", "2/3", 0.6125]], "relaxed_in": "r²SCAN", "starting_structure": "a calculated one from the Materials Project"}, "values": {"band_gap_eV": 1.93, "gap_type": "indirect", "valence_top_at": "A", "conduction_bottom_at": "M", "least_direct_gap_eV": 2.13, "least_direct_gap_at": "M"}, "ground_state": {"method": "r²SCAN", "program": "our DFT code", "energy_above_hull_meV_per_atom": 0, "band_gap_eV": 1.42, "magnetic_order_without_4f_moments": "none"}, "run_times": {"this_property": ["Our DFT code, HSE06 single point with band energies (5 atoms, 243 k-points, bands at 4 k-points): 54 s on 16 vCPUs (AMD EPYC)."]}}